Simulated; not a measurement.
{"formula": "HgPaSnI6", "space_group": "P-31c", "property": "magnetic ordering temperature, exchange couplings and magnons", "method": {"name": "r²SCAN+rVV10 fit to collinear orders' energies, with a classical Monte Carlo", "program": "The DFT code and UppASD 6.0.2", "known_error": "Our tests had too few crystals with such spins to give its error."}, "notes": ["These values belong to the calculated collinear order, which may well not be the real one, and another order would have others.", "The couplings are from the energies of collinear orders, with the relaxed crystal held. 9 runs were made, in cells of up to 36 atoms. The k-meshes have 6 to 12 points.", "The Curie–Weiss temperature is much rougher than an ordering temperature, and can have the wrong sign where couplings compete.", "With the same couplings, quantum spins S would have mean-field and Curie–Weiss temperatures (S + 1)/S times as large as these classical ones.", "The remaining notes are on the crystal's structure and ground state.", "Few compounds of Pa have been made, so a missing competing phase is likelier than usual.", "A partly filled 5f shell has several states in r²SCAN, and a calculation can end in one that is up to 0.1 eV per atom above the lowest, with another gap and another ranking of the magnetic orders.", "r²SCAN puts the filled 5f levels of protactinium too high and the empty ones too low, so the real gap may be much wider than r²SCAN's, as it was by 1.5 to 2 eV in our tests of three dioxides.", "With spin–orbit coupling a gap in r²SCAN+rVV10 is usually too narrow, so it needn't be nearer the real one than the gap without.", "r²SCAN+rVV10 can choose the wrong magnetic order, or give one to a crystal that really has none."], "caution": "Some of these results are doubtful; see the notes after them.", "values": {"neel_temperature_K": null}, "structure": {"cell": {"a": 7.975, "c": 15.198}, "sites": [["Hg", "2b", 0, 0, 0], ["Pa", "2c", "1/3", "2/3", 0.25], ["Sn", "2d", "2/3", "1/3", 0.25], ["I", "12i", 0.0108, 0.373, 0.1326]], "relaxed_in": "r²SCAN+rVV10", "starting_structure": "a calculated one from the Alexandria database"}, "ground_state": {"method": "r²SCAN+rVV10", "program": "dft", "energy_above_hull_meV_per_atom": 58, "magnetic_order": "antiferromagnetic", "kind_of_order_is_decided_in_this_method": false}, "notes_on_the_results": {"notes": ["The fit is too poor for any of the figures below to be given as a value. Such a misfit comes from couplings of more than two spins, from orbitals that are filled differently in different orders, or from longer couplings than could be fitted.", "They are fitted to E = −Σ J e·e over pairs of unit vectors, so a positive J favours parallel spins. There are 2 couplings, out to 8.9 Å, which take in those of longer bonds. Of the couplings, 1 is too small to tell from none, and taken as none. The fit misses the energies by 0.07 meV per spin, where those energies span 0.19 meV per spin. The spins are Pa 1.0 μB, by the orders' net moments. Spin–orbit coupling is left out, and the functional describes the f moments of Pa badly, so what follows may be far from the truth.", "The chief couplings in meV, each with the first atom's number of such neighbours and how their spins lie: Pa–Pa −0.02 (6 at 8.89 Å, opposed).", "All of one atom's couplings add up to: Pa +0.14 meV. In such a sum each counts as positive where it favours this order. In the model, parallel spins lie 0.14 meV per spin above this order, with the structure held.", "In the model this order is stable against every small turn, so no spiral, canting or other order lies lower.", "In a classical Monte Carlo (UppASD) it orders at 0.39 K, against 0.54 K in mean field. The order's stiffness depends on distant couplings, which stand in for all longer ones, so the Monte Carlo's figure is rough. The Curie–Weiss temperature is −0.54 K for these classical spins.", "Magnons, by UppASD's linear spin-wave theory without anisotropy: their band is 0.28 meV wide, and long waves travel at 0.32 km/s in the fastest direction and 0.14 in the slowest. But the long waves depend too much on distant couplings for that to be given as a value.", "The remaining notes are on the crystal's structure and ground state.", "The crystal's relaxation moved far from the starting structure.", "The crystal's strongest bonds, judged by their lengths, formed layers before its relaxation, and now form a three-dimensional network.", "The ground state's moments on protactinium are the spins alone, without the orbital moments that spin–orbit coupling brings. The real moments on protactinium, and their order, may be quite different, or they may vanish.", "The magnetic order is undecided, since the lowest states are too close to rank with confidence. The spins lie 8.0 Å or more apart and hardly couple, so they would be paramagnetic at all but the lowest temperatures.", "The ground state's band edges weren't searched for again with spin–orbit coupling, so its gap with that may be too wide."]}, "run_times": {"this_property": ["r²SCAN+rVV10 single point, 2 runs (18 atoms, 12 k-points, spin-polarised): 29 to 42 s each on 4 vCPUs (Intel Xeon).", "r²SCAN+rVV10 single point, 7 runs (36 atoms, spin-polarised): from 21 s (9 k-points) to 51 s (6 k-points) on 16 vCPUs (Intel Xeon), summing to 4.0 min.", "UppASD, classical Heisenberg Monte Carlo temperature scan with the model's ground state and spin waves (2 spins and 6 couplings per cell, supercells of some thousands of spins): 17 s on 16 vCPUs (AMD EPYC).", "Together these used 73 vCPU-minutes."]}}